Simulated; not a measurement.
{"formula": "Hf2Zr7", "space_group": "P-62m", "property": "electric field gradients and quadrupole couplings", "method": {"name": "r²SCAN", "program": "dft", "known_error": "In our tests on 74 crystals, 83 quadrupole couplings of various elements lay typically 10% from the measured ones, and within 25% four times in five, though small ones can be far off."}, "notes": ["The gradients are for atoms at rest. Vzz is the tensor's principal value of largest size. A coupling is the size of eQVzz/h, for the isotope's tabulated quadrupole moment Q (Stone, IAEA, INDC(NDS)-0833, 2021). A site's number counts its element's sites in the structure's order.", "Spin–orbit coupling is left out, which can move the gradients at and beside Hf. In our tests it moved some heavy elements' by next to nothing, and Bi's in Bi₂Se₃ by over half."], "caution": "Some of these results are doubtful; see the notes after them.", "values": {"sites": {"Hf": {"Vzz_1e21_V_per_m2": -3.09, "asymmetry": 0.0, "Vzz_axis": "along c (towards a neighbouring Hf)", "isotope": "177Hf", "quadrupole_coupling_size_MHz": 252, "highest_NQR_line_MHz": 54.0}, "Zr1": {"Vzz_1e21_V_per_m2": 0.46, "asymmetry": 0.0, "isotope": "91Zr", "quadrupole_coupling_size_MHz": 1.94, "highest_NQR_line_MHz": 0.583}, "Zr2": {"Vzz_1e21_V_per_m2": -3.64, "asymmetry": 0.87, "isotope": "91Zr", "quadrupole_coupling_size_MHz": 15.5, "highest_NQR_line_MHz": 4.19}, "Zr3": {"Vzz_1e21_V_per_m2": 5.14, "asymmetry": 0.25, "isotope": "91Zr", "quadrupole_coupling_size_MHz": 21.9, "highest_NQR_line_MHz": 6.48}}}, "structure": {"cell": {"a": 8.736, "c": 3.147}, "sites": [["Hf", "2c", "1/3", "2/3", 0], ["Zr", "1b", 0, 0, 0.5], ["Zr", "3f", 0.3205, 0, 0], ["Zr", "3g", 0.6513, 0, 0.5]], "relaxed_in": "r²SCAN", "starting_structure": "a calculated one from the Alexandria database"}, "ground_state": {"method": "r²SCAN", "program": "dft", "energy_above_hull_meV_per_atom": 54, "magnetic_order": "none"}, "notes_on_the_results": {"notes": ["At Zr1, Zr2 and Zr3, a coarser mesh of k-points may change the gradient by up to a quarter, or by 0.04 × 10²¹ V/m² where it is small.", "Where the asymmetry is near 1, Vzz's sign and axis say little."]}, "run_times": {"this_property": ["r²SCAN single point with electric field gradients (9 atoms, 2,600 k-points): 31 s on 16 vCPUs (AMD EPYC).", "r²SCAN single point with electric field gradients (9 atoms, 1,280 k-points): 54 s on 4 vCPUs (AMD EPYC).", "Together these used 12 vCPU-minutes."]}}